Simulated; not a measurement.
{"material": "amorphous SiO₂/largely crystalline HfO₂ with an oxide layer of 50% Hg and 50% La", "family": "dipole layers between amorphous silica and largely crystalline hafnia", "design": {"dopant": "La", "codopant": "Hg", "share": 50}, "added_cations_1e14_per_cm2": {"Hg": 3.63, "La": 3.63}, "method": "Learned potentials made this structure. NEP89 quenched the two films, and PET-MAD relaxed them, and then, with every mass set to 25 u, melted the middle of the stack at 5000 K, held it at 3200 K for 4.5 ps, cooled it to 1400 K in 9 ps and then to 100 K, and relaxed it. r²SCAN at 500 eV (PAW, Γ point, dipole correction) then relaxed it for up to 12 steps, towards 0.12 eV/Å. Atoms tagged 0 stayed where the potentials put them, and those tagged 2 moved as one body. The undoped stacks' and crystalline oxides' values were calculated beforehand in the DFT code, with the same PAW files. A threshold shift is the vacuum step of a blank, which is the same stack with a layer of HfO₂, less this stack's.", "check_against_measurements": "This method missed its check: for six elements, differences between mean shifts were 0.32 V off, where 0.25 was allowed and predicting no change gives 0.44. That supports a large change's direction, and not its size. The other quantities are unchecked. No measured shift was compared for Hg.", "limits": "There is no silicon channel, gate metal or fixed charge, and the layer was put at the interface by hand. The potentials have no explicit long-range electrostatics. PET-MAD's energies favour large dipoles more than r²SCAN's do, so it probably exaggerates differences between layers. The slab's free faces can set its gap. The melt's height is fixed by an assumed volume for each oxide, which the added thickness mostly repeats.", "note": "This is one small glass. Its step scatters from glass to glass by 0.6 to 1.2 V, depending on the layer, so only the mean of many is a prediction. A state's shares are as the DFT code divides it among the atoms, and another division would give other shares.", "zero_of_the_shifts": "The blank only adds HfO₂ to HfO₂, which should shift nothing, yet its vacuum step lies 0.26 ± 0.05 V from that of the stack with no layer, for an unknown cause. So the zero of these shifts is unsure by about that much, and those from the blank were mostly more negative than the measured ones.", "r2SCAN": {"vacuum_step_hafnia_less_silica_eV": -0.396, "slab_gap_eV": 2.922, "highest_filled_state_shares": {"O": 0.85, "Si": 0.01, "Hf": 0.03, "Hg": 0.11, "La": 0.01}, "lowest_empty_state_shares": {"O": 0.52, "Si": 0.03, "Hf": 0.03, "Hg": 0.39, "La": 0.03}, "threshold_shift_V": -0.378, "largest_force_left_eV_per_angstrom": 0.697, "dopants": {"Hg": {"effective_coordination_number": 3.84, "oxygen_bond_angstrom": 2.244, "share_of_its_oxygens_on_Si": 0.33, "share_of_its_oxygens_on_Hf": 0.73}, "La": {"effective_coordination_number": 5.14, "oxygen_bond_angstrom": 2.418, "share_of_its_oxygens_on_Si": 0.55, "share_of_its_oxygens_on_Hf": 0.45}}, "Si_O_Si_bridges": 42, "oxygens_on_one_Si": 12, "O_O_bonds": 0}, "structure_from_the_learned_potentials": {"cell_angstrom": [10.5, 10.5, 29.0], "elements": "O O O O O O Si O O O O Si O Si O O O O O O Si Si O O O Si O O Si Si O O Si O O O Si Si O O O Si O Si O Si O O O O O Si Si Si O O Si Si O Si O Si O Si O O O Si O O O Si O O O Hf O O O Hf Hf Hf O O O Hf Hf O O O O O O O O O O O Hf O O Hf O Hf O Hf O O Hf Hf O O Hf O O Hf Hf Hf O O O O O Hf Hf Hf O O O O O O Hf O O O Hf Hf O O Hf Hf O O Hg O O O La O O O O O La La O Hg Hg Hg O La", "tags": "100011010110110101000100011010111101001101001011100110001101101100100010121122221211212212122221111112212112212121122112222121111212211211122212111111111111111111", "positions_angstrom": [[1.221, 4.696, 15.272], [0.661, 9.747, 8.105], [6.392, 0.08, 5.84], [7.056, 6.276, 7.73], [9.161, 0.564, 11.4], [6.711, 4.352, 9.669], [3.548, 4.322, 8.352], [5.38, 1.468, 13.551], [1.014, 5.761, 5.482], [2.124, 9.207, 10.589], [8.724, 7.208, 12.251], [2.032, 4.522, 5.781], [3.294, 6.974, 11.51], [6.261, 9.144, 9.776], [0.21, 8.219, 5.987], [8.471, 1.94, 9.355], [8.786, 9.761, 6.83], [3.775, 5.186, 9.711], [6.623, 9.384, 8.254], [3.448, 2.837, 8.999], [7.683, 5.137, 8.661], [4.675, 1.533, 15.038], [4.848, 4.446, 7.382], [6.923, 8.059, 5.904], [3.56, 4.6, 5.129], [0.708, 6.666, 9.356], [4.964, 5.157, 12.262], [0.083, 6.417, 7.893], [1.601, 10.194, 9.384], [8.781, 2.547, 7.854], [7.367, 8.104, 10.309], [2.458, 4.469, 11.978], [3.187, 8.015, 10.275], [7.234, 2.214, 11.758], [0.452, 0.403, 5.727], [0.271, 2.874, 11.56], [10.4, 6.648, 6.283], [6.131, 1.59, 6.407], [0.719, 5.305, 10.293], [9.258, 5.709, 15.225], [1.228, 3.154, 5.332], [0.859, 4.403, 11.661], [7.602, 1.926, 6.967], [0.953, 1.858, 6.293], [10.227, 7.784, 10.101], [5.069, 4.354, 5.776], [8.592, 5.878, 9.877], [2.238, 7.246, 9.138], [7.099, 3.52, 13.861], [2.431, 1.623, 6.902], [10.278, 2.245, 7.347], [0.168, 1.246, 11.534], [7.836, 1.182, 10.647], [3.51, 1.493, 8.095], [5.62, 2.829, 5.455], [5.017, 1.381, 7.561], [8.749, 7.319, 10.656], [6.95, 1.97, 13.435], [8.871, 6.285, 5.797], [3.674, 5.375, 11.328], [0.877, 0.902, 10.133], [7.275, 6.494, 6.138], [7.946, 0.87, 14.079], [0.143, 5.588, 14.418], [2.263, 4.556, 7.393], [8.531, 4.134, 7.722], [6.651, 0.08, 10.468], [10.399, 9.663, 6.659], [6.222, 5.468, 5.383], [3.064, 0.186, 8.904], [10.467, 4.967, 12.894], [7.186, 9.444, 6.719], [3.723, 4.542, 16.628], [4.022, 10.245, 23.859], [0.57, 1.773, 16.223], [8.924, 8.1, 19.613], [9.259, 2.598, 21.857], [7.519, 7.805, 23.813], [7.524, 10.248, 23.861], [5.77, 3.846, 23.441], [5.734, 0.021, 19.673], [7.521, 1.187, 22.336], [5.856, 5.31, 18.781], [8.005, 2.506, 17.707], [4.02, 2.552, 23.808], [0.828, 0.179, 17.526], [4.025, 6.432, 22.335], [9.272, 0.068, 22.047], [3.904, 6.597, 20.208], [4.019, 4.995, 23.867], [7.346, 1.429, 20.183], [2.265, 2.592, 21.856], [0.525, 4.992, 23.871], [9.267, 7.846, 21.856], [5.774, 0.069, 22.044], [7.693, 6.601, 20.283], [3.802, 7.793, 15.401], [2.053, 6.619, 18.205], [2.491, 2.369, 19.666], [5.822, 1.944, 16.06], [3.78, 3.85, 19.737], [5.774, 9.097, 23.433], [5.768, 2.595, 21.853], [3.764, 5.354, 18.458], [7.52, 4.997, 23.871], [0.248, 5.399, 18.745], [9.505, 4.042, 19.32], [0.515, 2.55, 23.812], [9.269, 3.847, 23.446], [5.888, 7.366, 19.547], [5.773, 5.316, 22.051], [5.762, 10.229, 17.683], [7.522, 6.435, 22.341], [7.264, 9.228, 20.046], [3.336, 2.472, 14.962], [2.275, 9.094, 23.434], [0.526, 6.429, 22.339], [9.14, 2.108, 19.444], [7.384, 7.831, 18.07], [2.281, 7.841, 21.849], [7.514, 2.554, 23.814], [4.029, 7.803, 23.807], [9.273, 5.32, 22.059], [2.211, 8.089, 19.655], [4.021, 1.183, 22.334], [2.003, 3.122, 16.379], [9.447, 0.458, 18.18], [4.013, 0.036, 15.4], [2.493, 9.285, 17.862], [0.53, 7.8, 23.805], [8.202, 8.632, 15.386], [2.273, 5.314, 22.049], [9.272, 9.098, 23.439], [0.405, 8.987, 19.358], [1.658, 3.981, 18.287], [0.523, 10.241, 23.864], [8.12, 6.972, 16.403], [4.258, 8.999, 16.995], [6.544, 5.828, 15.799], [2.27, 0.066, 22.045], [0.521, 1.182, 22.338], [2.271, 3.846, 23.441], [0.564, 6.582, 20.266], [5.774, 7.844, 21.849], [2.152, 0.267, 14.328], [4.719, 8.575, 9.967], [0.582, 1.579, 20.067], [4.734, 7.22, 17.775], [4.441, 5.693, 14.845], [9.63, 6.796, 17.86], [0.666, 7.137, 14.197], [4.427, 9.008, 19.662], [4.09, 1.193, 20.218], [2.463, 1.522, 17.845], [7.73, 0.532, 16.451], [9.617, 9.032, 13.681], [0.669, 0.436, 12.85], [6.192, 3.678, 19.996], [1.549, 7.555, 16.172], [7.162, 4.024, 16.657], [0.512, 9.62, 15.82], [7.249, 4.738, 11.88]]}, "structure_after_r2SCAN": {"cell_angstrom": [10.5, 10.5, 29.0], "elements": "O O O O O O Si O O O O Si O Si O O O O O O Si Si O O O Si O O Si Si O O Si O O O Si Si O O O Si O Si O Si O O O O O Si Si Si O O Si Si O Si O Si O Si O O O Si O O O Si O O O Hf O O O Hf Hf Hf O O O Hf Hf O O O O O O O O O O O Hf O O Hf O Hf O Hf O O Hf Hf O O Hf O O Hf Hf Hf O O O O O Hf Hf Hf O O O O O O Hf O O O Hf Hf O O Hf Hf O O Hg O O O La O O O O O La La O Hg Hg Hg O La", "tags": "100011010110110101000100011010111101001101001011100110001101101100100010121122221211212212122221111112212112212121122112222121111212211211122212111111111111111111", "positions_angstrom": [[0.782, 4.853, 15.065], [0.661, 9.747, 8.105], [6.392, 0.08, 5.84], [7.056, 6.276, 7.73], [9.146, 0.658, 11.399], [6.688, 4.425, 9.683], [3.548, 4.322, 8.352], [5.101, 1.708, 13.208], [1.014, 5.761, 5.482], [2.104, 9.256, 10.605], [8.603, 7.247, 12.166], [2.032, 4.522, 5.781], [3.224, 7.021, 11.499], [6.253, 9.125, 9.766], [0.21, 8.219, 5.987], [8.483, 1.91, 9.316], [8.786, 9.761, 6.83], [3.731, 5.218, 9.693], [6.623, 9.384, 8.254], [3.448, 2.837, 8.999], [7.683, 5.137, 8.661], [4.358, 1.676, 14.691], [4.848, 4.446, 7.382], [6.923, 8.059, 5.904], [3.56, 4.6, 5.129], [0.722, 6.706, 9.332], [4.891, 5.256, 12.249], [0.083, 6.417, 7.893], [1.591, 10.216, 9.371], [8.781, 2.547, 7.854], [7.332, 8.024, 10.193], [2.382, 4.565, 11.993], [3.163, 8.066, 10.263], [7.102, 2.304, 11.55], [0.452, 0.403, 5.727], [0.288, 2.91, 11.462], [10.4, 6.648, 6.283], [6.131, 1.59, 6.407], [0.779, 5.308, 10.172], [8.849, 5.86, 14.779], [1.228, 3.154, 5.332], [0.81, 4.445, 11.56], [7.602, 1.926, 6.967], [0.953, 1.858, 6.293], [10.228, 7.802, 10.087], [5.069, 4.354, 5.776], [8.653, 5.867, 9.82], [2.238, 7.322, 9.102], [7.091, 3.499, 13.706], [2.431, 1.623, 6.902], [10.278, 2.245, 7.347], [0.19, 1.29, 11.464], [7.814, 1.207, 10.606], [3.51, 1.493, 8.095], [5.62, 2.829, 5.455], [5.017, 1.381, 7.561], [8.737, 7.309, 10.585], [6.709, 2.024, 13.165], [8.871, 6.285, 5.797], [3.612, 5.416, 11.304], [0.83, 0.943, 10.032], [7.275, 6.494, 6.138], [7.607, 0.825, 13.757], [-0.191, 5.758, 14.119], [2.263, 4.556, 7.393], [8.531, 4.134, 7.722], [6.696, 0.028, 10.483], [10.399, 9.663, 6.659], [6.222, 5.468, 5.383], [3.064, 0.186, 8.904], [10.256, 5.047, 12.625], [7.186, 9.444, 6.719], [3.345, 4.657, 16.097], [3.652, 10.294, 23.348], [0.045, 2.069, 16.151], [8.548, 8.202, 19.162], [8.888, 2.647, 21.346], [7.148, 7.854, 23.302], [7.154, 10.296, 23.351], [5.399, 3.895, 22.93], [5.424, 0.08, 19.274], [7.151, 1.236, 21.825], [5.463, 5.406, 18.238], [7.592, 2.72, 17.361], [3.65, 2.601, 23.298], [0.424, 0.403, 17.246], [3.654, 6.481, 21.824], [8.901, 0.117, 21.537], [3.507, 6.675, 19.666], [3.649, 5.044, 23.356], [6.97, 1.54, 19.7], [1.894, 2.641, 21.345], [0.154, 5.041, 23.36], [8.896, 7.895, 21.345], [5.403, 0.118, 21.533], [7.314, 6.655, 19.772], [3.072, 8.314, 14.969], [1.676, 6.746, 17.702], [2.209, 2.471, 19.168], [5.455, 2.234, 15.713], [3.586, 3.871, 19.222], [5.404, 9.146, 22.923], [5.397, 2.644, 21.342], [3.365, 5.406, 17.964], [7.149, 5.046, 23.36], [-0.092, 5.494, 18.187], [9.288, 4.124, 18.871], [0.144, 2.599, 23.301], [8.898, 3.896, 22.935], [5.531, 7.359, 18.999], [5.403, 5.365, 21.54], [5.448, 10.463, 17.317], [7.151, 6.484, 21.83], [6.962, 9.326, 19.643], [2.883, 2.349, 14.588], [1.905, 9.143, 22.923], [0.155, 6.478, 21.828], [8.785, 2.224, 18.971], [6.913, 7.966, 17.59], [1.91, 7.89, 21.338], [7.144, 2.602, 23.303], [3.658, 7.852, 23.296], [8.902, 5.368, 21.548], [1.787, 8.157, 19.2], [3.651, 1.232, 21.823], [1.66, 3.185, 15.953], [8.97, 0.491, 17.831], [4.083, 0.104, 15.08], [2.09, 9.491, 17.561], [0.16, 7.849, 23.295], [7.836, 8.784, 15.026], [1.903, 5.363, 21.538], [8.902, 9.147, 22.928], [-0.007, 9.057, 18.981], [1.447, 4.13, 17.899], [0.152, 10.29, 23.354], [7.686, 7.094, 15.946], [3.89, 9.244, 16.73], [6.146, 6.02, 15.203], [1.899, 0.115, 21.534], [0.15, 1.231, 21.828], [1.9, 3.894, 22.93], [0.213, 6.611, 19.752], [5.404, 7.893, 21.338], [2.287, -0.462, 13.871], [4.704, 8.598, 9.978], [0.277, 1.61, 19.423], [4.286, 7.298, 17.062], [3.949, 6.169, 14.579], [9.196, 6.914, 17.417], [0.385, 7.277, 13.887], [4.152, 9.03, 19.008], [3.708, 1.191, 19.734], [2.208, 1.642, 17.352], [7.345, 0.668, 16.128], [9.341, 9.309, 13.44], [0.714, 0.448, 12.719], [5.916, 3.652, 19.35], [0.878, 7.82, 15.963], [6.714, 4.154, 16.111], [0.075, 9.869, 15.532], [7.218, 4.908, 11.929]]}, "run_times": ["melt and quench of 2 cells with the learned potential PET-MAD, 64 runs (162 atoms): 2,483 to 5,645 s each on 4 vCPUs (AMD EPYC, Intel Xeon).", "r²SCAN relaxation, 117 runs (162 atoms): 129 to 1,489 s each on 16 vCPUs (AMD EPYC, Intel Xeon).", "HSE06 single point, 3 runs (162 atoms): 426 to 849 s each on 16 vCPUs (AMD EPYC, Intel Xeon)."]}